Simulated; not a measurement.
{"formula": "Bi2TeSe2", "space_group": "R3m", "property": "refractive index and optical absorption", "method": {"name": "r²SCAN+rVV10 by independent particles, moved to HSE06's gap, without excitons, local fields, phonons or spin–orbit coupling", "program": "dft", "known_error": "In our test on PbTe, whose gap spin–orbit coupling nearly closes, this method falsely made it a solar cell of 28% efficiency."}, "notes": ["Local fields would lower the index and the absorption most for light polarised perpendicular to its layers. In our tests on four layered semiconductors, that index less the one within the layers was 0.2 to 0.6 too high, so a large birefringence may be half the real one, and a small one many times too small or of the wrong sign. If p, d or f levels of Bi and Te form a band edge, spin–orbit coupling mixes them, which can brighten a weak or forbidden transition, though not one that parity forbids, and can shrink the spread between polarisations.", "The onsets share the error of HSE06's gap. In our tests on 56 compounds of Tl, Pb or Bi, HSE06 without spin–orbit coupling missed the measured gap by 0.5 eV on average, and was usually too wide.", "The remaining notes are on the crystal's structure and ground state.", "The ground state's two gaps alone don't show whether spin–orbit coupling has inverted the bands.", "Without spin–orbit coupling, the gap in r²SCAN+rVV10 of a compound of Pb, Bi or Po can be far wider than the real one, as it is in PbTe and Bi₂Te₃.", "With spin–orbit coupling a gap in r²SCAN+rVV10 is usually too narrow, unless the bands are inverted, so it needn't be nearer the real one than the gap without."], "caution": "Some of these results are doubtful; see the notes after them.", "structure": {"cell": {"a": 4.223, "c": 30.065}, "sites": [["Bi", "3a", 0, 0, 0], ["Bi", "3a", 0, 0, 0.2074], ["Te", "3a", 0, 0, 0.3927], ["Se", "3a", 0, 0, 0.6028], ["Se", "3a", 0, 0, 0.8235]], "relaxed_in": "r²SCAN+rVV10", "starting_structure": "a calculated one from the Materials Project"}, "values": {"refractive_index_at_long_wavelengths": 4.34, "electronic_permittivity": 18.8, "refractive_index_at_589_nm": 5.92, "refractive_index_at_589_nm_by_polarisation": {"across c": 6.23, "along c": 5.25}, "birefringence_at_long_wavelengths": 0.258, "birefringence_at_589_nm": 0.983, "abbe_number": null, "onset_of_direct_absorption_at_1_per_μm_eV": 1.11, "onset_above_band_gap_eV": 0.3, "onset_of_direct_absorption_at_10_per_μm_eV": 1.71, "direct_absorption_at_589_nm_per_μm": 35, "efficiency_of_an_ideal_solar_cell_0.5_μm_thick_by_direct_absorption_percent": 21.9}, "ground_state": {"method": "r²SCAN+rVV10", "program": "dft", "energy_above_hull_meV_per_atom": 1, "magnetic_order": "none"}, "notes_on_the_results": {"notes": ["Spin–orbit coupling takes much of HSE06's gap, so this spectrum, which lacks it, may be far from the real one.", "Every transition is moved up by 0.17 eV, which makes the least direct gap 0.80 eV, as in HSE06. That is also its band gap.", "The transition across r²SCAN+rVV10's least direct gap, at Γ, is weak: its Kane energy 2|p|²/m is 0.67 eV, as a mean over polarisations (0.00 across c and 2.0 along c). The first transition at that point whose mean Kane energy is 1 eV or more lies 0.84 eV higher.", "Direct absorption that is under 1 per μm, but can still matter in a thick piece, begins at the least direct gap of 0.80 eV.", "Some polarisation reaches 1 per μm at 1.04 eV, and at 1.12 eV all of them do, a spread of 0.08 eV. By axis, it is first reached at 1.12 eV across c and 1.04 eV along c.", "Up to 8 eV, the mean ε₂, smoothed, has a peak of 42 at 2.9 eV.", "Light of 589 nm lies above the direct gap, so the index there is the real part of a complex one, which we haven't tested and which can change fast with the wavelength. The mean index doesn't rise from 656 nm to 486, where it is 5.94 and 5.90, so it has no Abbe number.", "Sunlight (AM1.5G) offers 54.3 mA/cm² above the band gap of 0.80 eV, of which a film 500 nm thick on a mirror, with no reflection at its front, absorbs 46.1. With only the radiative loss of a perfect absorber with that gap, a film's efficiency would be 21.9%.", "Spin–orbit coupling, which is left out, leaves little or no band gap, and may move the onsets too. A solar cell's efficiency could be far from this one.", "The remaining notes are on the crystal's structure and ground state.", "Learned potentials relaxed some other structures of this formula and put them higher, and DFT didn't calculate them, so one may still be lower."]}, "run_times": {"this_property": ["HSE06 single point with band energies (5 atoms, 100 k-points, bands at 3 k-points): 44 s on 16 vCPUs (AMD EPYC).", "r²SCAN+rVV10 single point with independent-particle optics, 2 runs (5 atoms, 338 k-points): 15 s (1 k-point for the optics, 9 empty bands) and 13 min (28 empty bands) on 4 vCPUs (AMD EPYC).", "Together these used 65 vCPU-minutes."]}}